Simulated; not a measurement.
{"formula": "ReH2Cl6", "space_group": "C2/c", "property": "electric field gradients and quadrupole couplings", "method": {"name": "r²SCAN+rVV10", "program": "dft", "known_error": "In our tests on 74 crystals, none a known magnet or with a U, 83 quadrupole couplings lay typically 10% from the measured ones, but small ones can be far off, and in four salts with nearly degenerate d orbitals Fe's Mössbauer splittings were mostly 1.6 to 3 times too large."}, "notes": ["The gradients are for atoms at rest. Vzz is the tensor's principal value of largest size. A coupling is the size of eQVzz/h, for the isotope's tabulated quadrupole moment Q (Stone, IAEA, INDC(NDS)-0833, 2021). A site's number counts its element's sites in the structure's order. The gradients are calculated with harder PAW data than usual, which can change the gradients at elements other than Re by about a tenth.", "Spin–orbit coupling is left out, which can move the gradients at and beside Re. In our tests it moved some heavy elements' by next to nothing, and Bi's in Bi₂Se₃ by over half.", "Our tests had no ²H.", "The remaining notes are on the crystal's structure and ground state.", "Without a U, the gap in r²SCAN+rVV10 of a compound with moments on an open d shell can be several times too narrow.", "With spin–orbit coupling a gap in r²SCAN+rVV10 is usually too narrow, so it needn't be nearer the real one than the gap without.", "The magnetic orders were compared without spin–orbit coupling, which is strong on Re, and can change which is lowest.", "r²SCAN+rVV10 can choose the wrong magnetic order, or give one to a crystal that really has none."], "caution": "The crystal's structure or ground state is in some doubt; see the notes after the results.", "structure": {"cell": {"a": 12.301, "b": 10.832, "c": 5.979, "beta": 97.87}, "sites": [["Re", "4e", 0, 0.092, 0.25], ["H", "8f", 0.124, 0.4754, 0.7967], ["Cl", "8f", 0.1102, 0.0746, 0.6093], ["Cl", "8f", 0.1146, 0.2337, 0.1319], ["Cl", "8f", 0.1292, 0.4093, 0.6168]], "relaxed_in": "r²SCAN+rVV10", "starting_structure": "a calculated one from the Alexandria database"}, "values": {"sites": {"Re": {"Vzz_1e21_V_per_m2": 8.88, "asymmetry": 0.05, "Vzz_axis": "towards a neighbouring Cl", "isotope": "187Re", "quadrupole_coupling_size_MHz": 416, "highest_NQR_line_MHz": 125}, "H": {"Vzz_1e21_V_per_m2": 2.2, "asymmetry": 0.01, "isotope": "2H", "quadrupole_coupling_size_MHz": 0.152, "highest_NQR_line_MHz": 0.114}, "Cl1": {"Vzz_1e21_V_per_m2": -15.4, "asymmetry": 0.51, "isotope": "35Cl", "quadrupole_coupling_size_MHz": 30.4, "highest_NQR_line_MHz": 15.8}, "Cl2": {"Vzz_1e21_V_per_m2": 16.5, "asymmetry": 0.2, "isotope": "35Cl", "quadrupole_coupling_size_MHz": 32.7, "highest_NQR_line_MHz": 16.4}, "Cl3": {"Vzz_1e21_V_per_m2": 28.9, "asymmetry": 0.12, "isotope": "35Cl", "quadrupole_coupling_size_MHz": 57.2, "highest_NQR_line_MHz": 28.7}}}, "ground_state": {"method": "r²SCAN+rVV10", "program": "dft", "energy_above_hull_meV_per_atom": 19, "magnetic_order": "antiferromagnetic"}, "notes_on_the_results": {"notes": ["By Löwdin's projections, Re's d orbitals hold 5.34 electrons, and dxy + dx²−y² − (dxz + dyz)/2 − dz² is +0.07, with z along the axis of Vzz. These counts move charge from anions to cations, so they compare only between sites with like neighbours, and to about 0.03 electron. A positive imbalance makes Vzz more positive, but uneven p orbitals, which aren't counted, often outweigh it.", "The gradients are those of the magnetic state, whose order, uneven filling of the orbitals or slight distortion can give a site a gradient or an asymmetry that the structure's symmetry forbids. Where it makes a site's atoms differ, the largest is given. Vzz runs from −15.4 to −14.8 at Cl1. An NQR line leaves out the hyperfine field of that order, which would split it.", "The remaining notes are on the crystal's structure and ground state.", "In its magnetic order, a distortion strains the crystal by up to 0.3% and shifts atoms by up to 0.02 Å, which is averaged out in the structure that is given."]}, "run_times": {"this_property": ["r²SCAN+rVV10 single point with electric field gradients (36 atoms, 64 k-points, spin-polarised, 800 eV cutoff): 3.7 min on 16 vCPUs (Intel Xeon).", "r²SCAN+rVV10 single point (36 atoms, 64 k-points, spin-polarised): 3.0 min on 16 vCPUs (Intel Xeon).", "Together these used 1.8 vCPU-hours."]}}